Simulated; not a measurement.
{"formula": "NaPdZr2F11", "space_group": "C2/m", "property": "orbital make-up of the electronic states", "method": {"name": "r²SCAN, with Löwdin's projections of the states", "program": "our DFT code", "known_error": "In our tests on 61 crystals, our DFT code and VASP agreed within 0.05 eV on a centre and 1 point on a share nine times in ten, but another choice of orbitals often changes a share by 10 to 60% of itself, and typically moves a centre by 0.1 eV, or by 0.3 for an early metal's d and 0.7 for a metal's p."}, "notes": ["Our DFT code projects the states on free atoms' orbitals, made orthogonal by Löwdin's method, and our own script averages over energy, so counts and shares are approximate.", "A shell's centre is the mean energy of the middle 80% of its filled states, over all its element's atoms, and its marks are the means around their 10% and 90% points. Its count includes its share of the bonds, so a formally empty shell has one too.", "What a shell has below the lowest energy that is counted, as in the 2s bands of N, O and F, is left out, so its count can be short.", "Energies are from the valence-band top, and states are counted down to −12 eV. A shell may have gaps between its marks, so its centre is a mean and needn't be a level. Weight in a distant band can pull a mark far out, and the centre too.", "The shares of the highest filled and the lowest empty state are means over any states that are degenerate with them. Those within 0.3 eV can differ, since a flatter band nearby can outweigh that state.", "The rest of the states lies in shells that aren't named, such as most elements' outer s, or in no orbital, as between the atoms. Most metals' empty p shells aren't projected on, so their neighbours' counts and shares take in part of that weight.", "The remaining notes are on the crystal's structure and ground state.", "r²SCAN can choose the wrong magnetic order, or give one to a crystal that really has none."], "caution": "The crystal's structure or ground state is in some doubt; see the notes after the results.", "structure": {"cell": {"a": 9.29, "b": 6.86, "c": 7.857, "beta": 116.05}, "sites": [["Na", "2a", 0, 0, 0], ["Pd", "2c", 0, 0, 0.5], ["Zr", "4i", 0.4995, 0, 0.2308], ["F", "2d", 0, 0.5, 0.5], ["F", "4g", 0, 0.3316, 0], ["F", "4i", 0.2589, 0, 0.652], ["F", "4i", 0.265, 0, 0.1072], ["F", "8j", 0.0097, 0.2098, 0.2995]], "relaxed_in": "r²SCAN", "starting_structure": "a measured one from the Crystallography Open Database"}, "values": {"filled_shells": {"Pd 4d": {"electrons_per_atom": 8.2, "centre_eV": -1.22, "lower_mark_eV": -4.7, "upper_mark_eV": -0.1}, "Zr 4d": {"electrons_per_atom": 1.5, "centre_eV": -4.61, "lower_mark_eV": -5.7, "upper_mark_eV": -3.0}, "F 2p": {"electrons_per_atom": 5.6, "centre_eV": -3.49, "lower_mark_eV": -5.2, "upper_mark_eV": -2.4}}, "shares_within_0.3_eV_of_the_valence_band_top_percent": {"Pd 4d": 72, "F 2p": 24, "Zr 4d": 1, "the rest": 3}, "shares_within_0.3_eV_of_the_conduction_band_bottom_percent": {"Pd 4d": 77, "F 2p": 16, "Zr 4d": 2, "the rest": 5}, "shares_of_the_highest_filled_state_percent": {"Pd 4d": 57, "F 2p": 37, "Zr 4d": 2, "the rest": 4}, "shares_of_the_lowest_empty_state_percent": {"Pd 4d": 78, "F 2p": 15, "Zr 4d": 3, "the rest": 5}}, "ground_state": {"method": "r²SCAN", "program": "our DFT code", "energy_above_hull_meV_per_atom": 12, "magnetic_order": "antiferromagnetic"}, "notes_on_the_results": {"notes": ["The remaining notes are on the crystal's structure and ground state.", "Without a U, the gap in r²SCAN of a compound with moments on an open d shell can be several times too narrow."]}, "run_times": {"this_property": ["Our DFT code, r²SCAN single point with density of states (30 atoms, 60 k-points, 480-point k-mesh for the density of states, spin-polarised): 7.0 min on 16 vCPUs (AMD EPYC)."]}}